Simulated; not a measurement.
{"formula": "Cs3Ag(PO4)2", "space_group": "C2/m", "property": "band gap", "method": {"name": "HSE06, without phonons or spin–orbit coupling, but for the values that name the coupling", "program": "dft", "known_error": "In our one test on a compound with trivalent Cu, Ag or Au, the mixed-valent AgO, HSE06's gap was a few tenths of an eV narrower than the measured one, though it often overstates other metals' gaps between d levels."}, "notes": ["Coordinates of k are in the reciprocal axes of the conventional cell."], "structure": {"cell": {"a": 12.771, "b": 5.206, "c": 8.399, "beta": 97.21}, "sites": [["Cs", "2a", 0, 0, 0], ["Cs", "4i", 0.2887, 0, 0.7382], ["Ag", "2c", 0, 0, 0.5], ["P", "4i", 0.4135, 0, 0.2907], ["O", "4i", 0.326, 0, 0.395], ["O", "4i", 0.3785, 0, 0.1107], ["O", "8j", 0.0113, 0.2583, 0.6783]], "relaxed_in": "r²SCAN", "starting_structure": "a guess, made by putting other elements into another crystal's structure, and relaxing or resizing it with learned potentials"}, "values": {"band_gap_eV": 1.89, "gap_type": "indirect", "valence_top_at": "zone-boundary point k = (1, 0, −0.5)", "conduction_bottom_at": "zone-boundary point k = (0.5, 0.5, 0)", "least_direct_gap_eV": 1.95, "least_direct_gap_at": "zone-boundary point k = (0.5, 0.5, −0.5)", "band_gap_with_spin_orbit_eV": 1.88}, "ground_state": {"method": "r²SCAN", "program": "dft", "energy_above_hull_meV_per_atom": 0, "band_gap_eV": 1.08, "magnetic_order": "none"}, "notes_on_the_results": {"notes": ["The gap with spin–orbit coupling is HSE06's, less the 0.01 eV that the coupling takes from the gap in r²SCAN on this structure.", "In hindsight, the test on AgO probably shows no error of HSE06's."]}, "run_times": {"this_property": ["HSE06 single point with band energies (14 atoms, 64 k-points, bands at 4 k-points): 21 s on 16 vCPUs (AMD EPYC).", "r²SCAN+SOC single point with band energies (14 atoms, 36 k-points, with a search for the band edges over many further k-points): 21 s on 16 vCPUs (Intel Xeon).", "Together these used 11 vCPU-minutes.", "Of these, the runs added for a study of the band edges with spin–orbit coupling (methods run: r²SCAN+SOC) used 5.6 vCPU-minutes.", "A calculation may also rest on runs that weren't added for it."]}}